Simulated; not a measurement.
{"formula": "NaLi3(NH2)4", "space_group": "I-4", "property": "relaxed structure and formation energy", "method": {"name": "r²SCAN", "program": "dft", "known_error": "On compounds other than oxides and halides in our tests, it missed measured formation enthalpies by 0.06 eV per atom and volumes by 1.6% on average. Its competing phases and elements may have used any of our builds. Put on one zero, their energies agreed within 0.13 meV per atom in nine of ten, but about one magnetic run in fifty ended in another state."}, "notes": ["A learned potential took the relaxation's first steps, and DFT finished it. No distortion of lower symmetry was looked for, except any that an order of spins or orbitals brings, so the crystal may be unstable against one.", "The hull is built from a list of measured and predicted phases of these elements, in the same method. Most of those were relaxed by a learned potential and then loosely by DFT, which in a few left the potential's cell as it was.", "The formation energy leaves out zero-point energy, which matters with so much hydrogen, and in our tests those of compounds rich in N–H bonds lay 0.06 to 0.19 eV per atom below their measured enthalpies.", "A label such as Li1 counts that element's sites, in the structure's order.", "The formation energy is relative to bcc Na, bcc Li, N₂ molecules and H₂ molecules.", "Our list of phases has no other structure of this formula, so none was compared.", "The gap in r²SCAN is typically 20 to 30% too narrow, by our tests."], "values": {"formation_energy_eV_per_atom": -0.53, "energy_above_hull_meV_per_atom": 0, "cohesive_energy_eV_per_atom": 3.26, "band_gap_eV": 3.21, "gap_is_direct": false, "least_direct_gap_eV": 3.35, "density_g_per_cm3": 1.25, "volume_Å3_per_atom": 8.94, "magnetic_order": "none", "dimensions_of_bonding": 3, "is_polar": false, "nearest_neighbours_Å": {"N–H": 1.02, "Li–N": 2.04, "Na–N": 2.48}, "neighbours": {"Na": "4 N at 2.48 Å [NaN₄ tetrahedron, angles 93 to 118°]", "Li1": "4 N at 2.04 Å [LiN₄ tetrahedron]", "Li2": "4 N (2 at 2.08 and 2 at 2.17 Å) [LiN₄ tetrahedron, angles 103 to 120°]", "N": "2 H at 1.02 Å (102° apart), 3 Li (1 at 2.04, 1 at 2.08 and 1 at 2.17 Å) and 1 Na at 2.48 Å", "H1": "1 N at 1.02 Å, facing 1 N at 2.78 Å (N–H···N 152°, beyond van der Waals contact)", "H2": "1 N at 1.02 Å"}, "shortest_distances_of_other_pairs_Å": {"Li–Li": 2.5, "Na–Li": 2.74}, "lowest_mixture_of_other_formulas": [{"formula": "NaLi4(NH2)5", "space_group": "I-4", "share_of_atoms": 0.893, "formation_energy_eV_per_atom": -0.536, "structure_is_from": "the Materials Project"}, {"formula": "Na2Li(NH2)3", "space_group": "P4_2/m", "share_of_atoms": 0.107, "formation_energy_eV_per_atom": -0.472, "structure_is_from": "the Materials Project"}], "energy_above_that_mixture_meV_per_atom": 0}, "structure": {"cell": {"a": 4.993, "c": 11.474}, "sites": [["Na", "2a", 0, 0, 0], ["Li", "2c", 0, 0.5, 0.25], ["Li", "4e", 0, 0, 0.2386], ["N", "8g", 0.2322, 0.2584, 0.3519], ["H", "8g", 0.0771, 0.6767, 0.6383], ["H", "8g", 0.0958, 0.2566, 0.4184]], "relaxed_in": "r²SCAN", "before_relaxation": {"source": "a calculated one from the Materials Project", "space_group": "I-4", "cell": {"a": 5.117, "c": 11.694}, "sites": [["Na", "2a", 0, 0, 0], ["Li", "2c", 0, 0.5, 0.25], ["Li", "4e", 0, 0, 0.2398], ["N", "8g", 0.2358, 0.2624, 0.35], ["H", "8g", 0.0871, 0.6678, 0.6419], ["H", "8g", 0.108, 0.2575, 0.4179]]}}, "notes_on_the_results": {"notes": ["Through its 4 N, Na shares edges with 2 Li, and corners with 8 Li. Through its 4 N, Li1 shares edges with 4 Li, and corners with 4 Na. Through its 4 N, Li2 shares edges with 1 Na and 2 Li, and corners with 2 Na and 4 Li (Li–N–Li 113°).", "The relaxed crystal is itself among the listed phases, one from the Materials Project, and the Materials Project or the COD lists a sample in its space group.", "No moments survive from a start with parallel spins.", "The band gap is indirect, from the zone-boundary point k = (0.5, 0.5, 0) to Γ. The least direct gap lies at Γ. Here k is in the reciprocal axes of the conventional cell."]}, "run_times": {"relaxation_and_ground_state": ["r²SCAN single point, 2 runs (16 atoms): 8 s (75 k-points, spin-polarised) and 11 s (256 k-points) on 4 vCPUs (AMD EPYC).", "r²SCAN relaxation (16 atoms, 75 k-points, 7 steps): 12 s on 4 vCPUs (AMD EPYC).", "r²SCAN single point with band energies, 2 runs (16 atoms, 75 k-points): 6 s (bands at 9 k-points) and 11 s (bands at 80 k-points) on 4 vCPUs (AMD EPYC).", "Together these used 3.2 vCPU-minutes."]}}